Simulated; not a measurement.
{"formula": "NaLiY2F8", "space_group": "Cmcm", "property": "infrared spectrum", "method": {"name": "r²SCAN, from the harmonic vibrations at Γ and the Born charges", "program": "dft", "known_error": "In our tests of r²SCAN on 200 measured infrared and Raman lines of 41 crystals, half of the frequencies were within 1.6% and nine in ten within 7%, soft ones worst, but no intensity was compared with a measurement."}, "notes": ["By symmetry, the optical modes are 10Ag + 10B1g + 5B2g + 8B3g, seen in Raman spectra alone; 9B1u + 11B2u + 10B3u, seen in infrared spectra alone; and 6Au, seen in neither.", "Only a few kinds of bond are examined in naming a mode's motion, so it may also stretch others.", "The lines are at their harmonic, transverse frequencies, and a negative one is imaginary. Stability away from Γ wasn't calculated. Intensities are areas, averaged over directions and for a mole of the formula as it's written. A relative one has the largest as 100, and is null where symmetry forbids the line. Brackets give the direction of the field that is absorbed. Only the main shares of the kinetic energy are given.", "The remaining notes are on the crystal's structure and ground state.", "The gap of a halide in r²SCAN is typically 25 to 35% too narrow, by our tests."], "caution": "Some of these results are doubtful; see the notes after them.", "structure": {"cell": {"a": 10.447, "b": 8.275, "c": 7.017}, "sites": [["Na", "4c", 0, 0.3388, 0.25], ["Li", "4a", 0, 0, 0], ["Y", "8g", 0.1864, 0.7358, 0.25], ["F", "4c", 0, 0.6067, 0.25], ["F", "4c", 0, 0.913, 0.25], ["F", "8g", 0.2175, 0.4712, 0.25], ["F", "16h", 0.1371, 0.1996, 0.0514]], "relaxed_in": "r²SCAN", "starting_structure": "a measured one from the Crystallography Open Database"}, "values": {"infrared_active_lines": 30, "strongest_line_cm-1": 351, "its_intensity_km_per_mol": 347, "total_intensity_km_per_mol": 3448, "highest_polar_longitudinal_frequency_cm-1": 585, "lines": [{"frequency_cm-1": -18, "symmetry": "B1u (∥ c)", "relative_intensity": 0, "raman_active": false, "kinetic_energy": "F 91%"}, {"frequency_cm-1": 43, "symmetry": "B3g", "relative_intensity": null, "raman_active": true, "kinetic_energy": "F 92%"}, {"frequency_cm-1": 47, "symmetry": "Au", "relative_intensity": null, "raman_active": false, "kinetic_energy": "F 88%"}, {"frequency_cm-1": 66, "symmetry": "B1u (∥ c)", "relative_intensity": 12, "raman_active": false, "kinetic_energy": "Li 58%, F 25%, Na 16%", "motion": "stretches Li–F"}, {"frequency_cm-1": 86, "symmetry": "Au", "relative_intensity": null, "raman_active": false, "kinetic_energy": "Y 71%, F 16%"}, {"frequency_cm-1": 91, "symmetry": "B2u (∥ b)", "relative_intensity": 51, "raman_active": false, "kinetic_energy": "Li 49%, F 37%", "motion": "stretches Li–F"}, {"frequency_cm-1": 100, "symmetry": "Ag", "relative_intensity": null, "raman_active": true, "kinetic_energy": "Y 63%, F 27%"}, {"frequency_cm-1": 108, "symmetry": "B2g", "relative_intensity": null, "raman_active": true, "kinetic_energy": "F 98%"}, {"frequency_cm-1": 109, "symmetry": "B1g", "relative_intensity": null, "raman_active": true, "kinetic_energy": "Y 63%, F 30%"}, {"frequency_cm-1": 114, "symmetry": "B3u (∥ a)", "relative_intensity": 88, "raman_active": false, "kinetic_energy": "Li 64%, F 33%", "motion": "stretches Li–F"}, {"frequency_cm-1": 134, "symmetry": "Ag", "relative_intensity": null, "raman_active": true, "kinetic_energy": "F 98%"}, {"frequency_cm-1": 142, "symmetry": "B3g", "relative_intensity": null, "raman_active": true, "kinetic_energy": "F 74%, Na 20%"}, {"frequency_cm-1": 145, "symmetry": "B1u (∥ c)", "relative_intensity": 43, "raman_active": false, "kinetic_energy": "F 78%, Y 18%"}, {"frequency_cm-1": 147, "symmetry": "Au", "relative_intensity": null, "raman_active": false, "kinetic_energy": "F 56%, Li 39%", "motion": "stretches Li–F"}, {"frequency_cm-1": 150, "symmetry": "B3g", "relative_intensity": null, "raman_active": true, "kinetic_energy": "Na 45%, Y 30%, F 25%"}, {"frequency_cm-1": 156, "symmetry": "B3u (∥ a)", "relative_intensity": 0, "raman_active": false, "kinetic_energy": "F 55%, Y 34%"}, {"frequency_cm-1": 163, "symmetry": "B1g", "relative_intensity": null, "raman_active": true, "kinetic_energy": "F 72%, Na 23%"}, {"frequency_cm-1": 164, "symmetry": "B2u (∥ b)", "relative_intensity": 30, "raman_active": false, "kinetic_energy": "Y 54%, Li 21%"}, {"frequency_cm-1": 179, "symmetry": "B3u (∥ a)", "relative_intensity": 68, "raman_active": false, "kinetic_energy": "F 68%, Na 19%"}, {"frequency_cm-1": 179, "symmetry": "Ag", "relative_intensity": null, "raman_active": true, "kinetic_energy": "Y 53%, Na 24%, F 22%"}, {"frequency_cm-1": 180, "symmetry": "B2u (∥ b)", "relative_intensity": 2, "raman_active": false, "kinetic_energy": "F 87%"}, {"frequency_cm-1": 181, "symmetry": "B1u (∥ c)", "relative_intensity": 4, "raman_active": false, "kinetic_energy": "Na 55%, F 39%"}, {"frequency_cm-1": 191, "symmetry": "B1g", "relative_intensity": null, "raman_active": true, "kinetic_energy": "F 52%, Y 46%"}, {"frequency_cm-1": 193, "symmetry": "B2g", "relative_intensity": null, "raman_active": true, "kinetic_energy": "F 100%"}, {"frequency_cm-1": 203, "symmetry": "B3g", "relative_intensity": null, "raman_active": true, "kinetic_energy": "F 93%"}, {"frequency_cm-1": 209, "symmetry": "B1u (∥ c)", "relative_intensity": 15, "raman_active": false, "kinetic_energy": "F 68%, Li 18%"}, {"frequency_cm-1": 213, "symmetry": "B3u (∥ a)", "relative_intensity": 3, "raman_active": false, "kinetic_energy": "F 50%, Na 36%"}, {"frequency_cm-1": 216, "symmetry": "B1g", "relative_intensity": null, "raman_active": true, "kinetic_energy": "F 68%, Na 18%"}, {"frequency_cm-1": 219, "symmetry": "B1g", "relative_intensity": null, "raman_active": true, "kinetic_energy": "F 60%, Na 34%"}, {"frequency_cm-1": 223, "symmetry": "B2g", "relative_intensity": null, "raman_active": true, "kinetic_energy": "Y 79%, F 21%"}, {"frequency_cm-1": 227, "symmetry": "B2u (∥ b)", "relative_intensity": 8, "raman_active": false, "kinetic_energy": "Na 38%, Y 32%, F 31%"}, {"frequency_cm-1": 236, "symmetry": "Au", "relative_intensity": null, "raman_active": false, "kinetic_energy": "F 90%"}, {"frequency_cm-1": 237, "symmetry": "B1u (∥ c)", "relative_intensity": 11, "raman_active": false, "kinetic_energy": "F 81%"}, {"frequency_cm-1": 240, "symmetry": "Ag", "relative_intensity": null, "raman_active": true, "kinetic_energy": "Na 49%, Y 28%, F 23%"}, {"frequency_cm-1": 253, "symmetry": "B2u (∥ b)", "relative_intensity": 76, "raman_active": false, "kinetic_energy": "F 63%, Na 22%"}, {"frequency_cm-1": 254, "symmetry": "B3u (∥ a)", "relative_intensity": 52, "raman_active": false, "kinetic_energy": "F 77%, Na 20%"}, {"frequency_cm-1": 255, "symmetry": "Ag", "relative_intensity": null, "raman_active": true, "kinetic_energy": "F 65%, Y 33%"}, {"frequency_cm-1": 258, "symmetry": "B3g", "relative_intensity": null, "raman_active": true, "kinetic_energy": "F 70%, Y 16%"}, {"frequency_cm-1": 275, "symmetry": "B1g", "relative_intensity": null, "raman_active": true, "kinetic_energy": "Y 51%, F 37%"}, {"frequency_cm-1": 281, "symmetry": "B2u (∥ b)", "relative_intensity": 1, "raman_active": false, "kinetic_energy": "F 90%"}, {"frequency_cm-1": 290, "symmetry": "Au", "relative_intensity": null, "raman_active": false, "kinetic_energy": "F 68%, Li 29%"}, {"frequency_cm-1": 294, "symmetry": "B3u (∥ a)", "relative_intensity": 11, "raman_active": false, "kinetic_energy": "Y 47%, F 39%"}, {"frequency_cm-1": 306, "symmetry": "B2g", "relative_intensity": null, "raman_active": true, "kinetic_energy": "F 98%"}, {"frequency_cm-1": 309, "symmetry": "B3g", "relative_intensity": null, "raman_active": true, "kinetic_energy": "F 67%, Y 27%"}, {"frequency_cm-1": 312, "symmetry": "Ag", "relative_intensity": null, "raman_active": true, "kinetic_energy": "F 84%"}, {"frequency_cm-1": 318, "symmetry": "B1g", "relative_intensity": null, "raman_active": true, "kinetic_energy": "F 90%"}, {"frequency_cm-1": 329, "symmetry": "B1u (∥ c)", "relative_intensity": 82, "raman_active": false, "kinetic_energy": "F 69%, Li 17%"}, {"frequency_cm-1": 329, "symmetry": "Au", "relative_intensity": null, "raman_active": false, "kinetic_energy": "F 81%, Y 19%"}, {"frequency_cm-1": 338, "symmetry": "Ag", "relative_intensity": null, "raman_active": true, "kinetic_energy": "F 99%"}, {"frequency_cm-1": 343, "symmetry": "B2g", "relative_intensity": null, "raman_active": true, "kinetic_energy": "F 83%, Y 17%"}, {"frequency_cm-1": 351, "symmetry": "B3g", "relative_intensity": null, "raman_active": true, "kinetic_energy": "F 89%"}, {"frequency_cm-1": 351, "symmetry": "B1u (∥ c)", "relative_intensity": 100, "raman_active": false, "kinetic_energy": "F 87%"}, {"frequency_cm-1": 355, "symmetry": "B3u (∥ a)", "relative_intensity": 36, "raman_active": false, "kinetic_energy": "F 63%, Y 21%, Li 16%"}, {"frequency_cm-1": 370, "symmetry": "B2u (∥ b)", "relative_intensity": 23, "raman_active": false, "kinetic_energy": "F 66%, Y 23%"}, {"frequency_cm-1": 379, "symmetry": "B3u (∥ a)", "relative_intensity": 20, "raman_active": false, "kinetic_energy": "F 75%, Y 15%"}, {"frequency_cm-1": 382, "symmetry": "B1g", "relative_intensity": null, "raman_active": true, "kinetic_energy": "F 97%"}, {"frequency_cm-1": 392, "symmetry": "B1g", "relative_intensity": null, "raman_active": true, "kinetic_energy": "F 94%"}, {"frequency_cm-1": 394, "symmetry": "B3u (∥ a)", "relative_intensity": 47, "raman_active": false, "kinetic_energy": "F 97%"}, {"frequency_cm-1": 395, "symmetry": "Ag", "relative_intensity": null, "raman_active": true, "kinetic_energy": "F 93%"}, {"frequency_cm-1": 405, "symmetry": "B2u (∥ b)", "relative_intensity": 30, "raman_active": false, "kinetic_energy": "F 78%"}, {"frequency_cm-1": 406, "symmetry": "B3g", "relative_intensity": null, "raman_active": true, "kinetic_energy": "F 89%"}, {"frequency_cm-1": 407, "symmetry": "Ag", "relative_intensity": null, "raman_active": true, "kinetic_energy": "F 97%"}, {"frequency_cm-1": 418, "symmetry": "B2u (∥ b)", "relative_intensity": 40, "raman_active": false, "kinetic_energy": "F 87%"}, {"frequency_cm-1": 437, "symmetry": "Ag", "relative_intensity": null, "raman_active": true, "kinetic_energy": "F 92%"}, {"frequency_cm-1": 441, "symmetry": "B2u (∥ b)", "relative_intensity": 82, "raman_active": false, "kinetic_energy": "F 87%"}, {"frequency_cm-1": 501, "symmetry": "B1u (∥ c)", "relative_intensity": 49, "raman_active": false, "kinetic_energy": "Li 79%, F 21%", "motion": "stretches Li–F"}, {"frequency_cm-1": 527, "symmetry": "B3u (∥ a)", "relative_intensity": 0, "raman_active": false, "kinetic_energy": "F 100%"}, {"frequency_cm-1": 531, "symmetry": "B1g", "relative_intensity": null, "raman_active": true, "kinetic_energy": "F 100%"}, {"frequency_cm-1": 555, "symmetry": "B2u (∥ b)", "relative_intensity": 9, "raman_active": false, "kinetic_energy": "Li 82%, F 16%", "motion": "stretches Li–F"}]}, "ground_state": {"method": "r²SCAN", "program": "dft", "energy_above_hull_meV_per_atom": 15, "magnetic_order": "none"}, "notes_on_the_results": {"notes": ["The second strongest line, at 114 cm⁻¹, is 88% as strong as the strongest, so a small error could make them change places.", "The Born charges, as means over directions and each element's atoms, are 1.09 for Na, 1.11 for Li, 3.59 for Y and −1.17 for F. A line's dipole needn't follow from the mean Born charges, since their principal values run from −2.16 to −0.69 for F.", "The lowest vibration at Γ, at 18i cm⁻¹, is too near zero to tell whether the crystal would distort."]}, "run_times": {"this_property": ["r²SCAN DFPT Γ-point phonons, permittivity and Born charges with their ground state (24 atoms, 36 k-points, further k-points of its own for the field's response): 57 s on 16 vCPUs (Intel Xeon)."]}}